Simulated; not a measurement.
{"formula": "Ba2CdO2I2", "space_group": "C2/m", "property": "spin–orbit splittings at the band edges", "method": {"name": "r²SCAN with spin–orbit coupling", "program": "dft", "known_error": "In our tests on 11 semiconductors with no atom heavier than tellurium, r²SCAN's split-off energies were typically 5% under the measured ones (in Carrier and Wei, arXiv:cond-mat/0403409), while its gaps are usually too narrow, and its spin splittings have had only one test against measurement (Sakano et al., arXiv:1205.3005)."}, "notes": ["The bands, and so the gap, were made self-consistent with spin–orbit coupling, with no atom moved.", "The crystal has an inversion, which with time reversal keeps every level twofold, so no band's spins are split.", "The remaining notes are on the crystal's structure and ground state.", "The gap in r²SCAN+rVV10 is typically 20 to 30% too narrow, by our tests.", "With spin–orbit coupling a gap in r²SCAN+rVV10 is usually too narrow, so it needn't be nearer the real one than the gap without."], "values": {"r²SCAN_gap_without_the_coupling_eV": 3.88, "r²SCAN_gap_with_the_coupling_eV": 3.77, "valence_top_at": "Γ", "conduction_bottom_at": "Γ", "valence_spin_splitting_meV": 0, "valence_spin_splitting_coefficient_α_eV_Å": 0, "conduction_spin_splitting_meV": 0, "conduction_spin_splitting_coefficient_α_eV_Å": 0}, "structure": {"cell": {"a": 12.687, "b": 4.35, "c": 8.545, "beta": 123.1}, "sites": [["Ba", "4i", 0.2002, 0, 0.7778], ["Cd", "2a", 0, 0, 0], ["O", "4i", 0.1809, 0, 0.0645], ["I", "4i", 0.4295, 0, 0.6571]], "relaxed_in": "r²SCAN+rVV10", "starting_structure": "a guess, made by putting other elements into another crystal's structure, and relaxing or resizing it with learned potentials"}, "ground_state": {"method": "r²SCAN+rVV10", "program": "dft", "energy_above_hull_meV_per_atom": 0, "magnetic_order": "none"}, "notes_on_the_results": {"notes": ["Without the coupling, neither edge is a threefold level that lies clear of the other bands, so no split-off energy is given."]}, "run_times": {"this_property": ["r²SCAN single point, 2 runs (7 atoms): 9 s (60 k-points) and 17 s (200 k-points) on 4 vCPUs (Intel Xeon).", "r²SCAN single point with band energies, 4 runs (7 atoms, 60 k-points): from 10 s (bands at 6 k-points) to 29 s (bands at 106 k-points) on 4 vCPUs (Intel Xeon), summing to 74 s.", "r²SCAN+SOC single point with band energies (7 atoms, 60 k-points, with a search for the band edges over many further k-points): 18 s on 16 vCPUs (Intel Xeon).", "Together these used 11 vCPU-minutes."]}}